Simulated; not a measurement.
{"formula": "BeAl2S4", "space_group": "I-42m", "property": "electric field gradients and quadrupole couplings", "method": {"name": "r²SCAN", "program": "dft", "known_error": "In our tests on 74 crystals, 83 quadrupole couplings of various elements lay typically 10% from the measured ones, and within 25% four times in five, though small ones can be far off."}, "notes": ["The gradients are for atoms at rest. Vzz is the tensor's principal value of largest size. A coupling is the size of eQVzz/h, for the isotope's tabulated quadrupole moment Q (Stone, IAEA, INDC(NDS)-0833, 2021).", "The remaining notes are on the crystal's structure and ground state.", "The gap in r²SCAN is typically 20 to 30% too narrow, by our tests."], "caution": "The crystal's structure or ground state is in some doubt; see the notes after the results.", "structure": {"cell": {"a": 5.167, "c": 10.083}, "sites": [["Be", "2a", 0, 0, 0], ["Al", "4d", 0, 0.5, 0.25], ["S", "8i", 0.2407, 0.2407, 0.1173]], "relaxed_in": "r²SCAN", "starting_structure": "a calculated one, made by putting other elements into a structure from the Materials Project or the Crystallography Open Database and relaxing it with the learned potential PET-OMat"}, "values": {"sites": {"Be": {"Vzz_1e21_V_per_m2": -0.062, "asymmetry": 0.0, "isotope": "9Be", "quadrupole_coupling_size_MHz": 0.08, "highest_NQR_line_MHz": 0.04}, "Al": {"Vzz_1e21_V_per_m2": 0.27, "asymmetry": 0.0, "Vzz_axis": "along c", "isotope": "27Al", "quadrupole_coupling_size_MHz": 0.968, "highest_NQR_line_MHz": 0.29}, "S": {"Vzz_1e21_V_per_m2": -8.33, "asymmetry": 0.33, "isotope": "33S", "quadrupole_coupling_size_MHz": 14.0, "highest_NQR_line_MHz": 7.12}}}, "ground_state": {"method": "r²SCAN", "program": "dft", "energy_above_hull_meV_per_atom": 0, "magnetic_order": "none"}, "notes_on_the_results": {"notes": ["By Löwdin's projections, Al's p orbital along the axis of Vzz holds 0.50 electrons, and the two across it 0.52 each on average. These counts move charge from anions to cations, so they compare only between sites with like neighbours, and to about 0.03 electron. In our tests an imbalance of under 0.2 electron followed the gradient poorly.", "The remaining notes are on the crystal's structure and ground state.", "Only estimates put some other structures of this formula higher, so one may still be lower. They rest partly on a stored DFT result in the DFT code's r²SCAN+rVV10, shifted by a fit to the scale of the DFT code's r²SCAN, and partly on a structure that a learned potential relaxed, and DFT didn't."]}, "run_times": {"this_property": ["r²SCAN single point with electric field gradients (7 atoms, 288 k-points): 6 s on 4 vCPUs (Intel Xeon).", "r²SCAN single point (7 atoms, 288 k-points): 9 s on 4 vCPUs (Intel Xeon).", "Together these used 60 vCPU-seconds."]}}